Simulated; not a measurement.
{"formula": "BiZrO4", "space_group": "P-1", "property": "Seebeck coefficient against doping and temperature", "of": {"carriers": "electrons"}, "method": {"name": "Boltzmann equation at a constant relaxation time, on r²SCAN's bands with spin–orbit coupling", "program": "The DFT code and BoltzTraP2 26.3.1", "known_error": "In our only tests with gaps over 1 eV in r²SCAN, on three oxides and TiCoSb, whose gaps reach 2.2 eV, it fell short of all 14 measured coefficients, typically by a third."}, "notes": ["BoltzTraP2 interpolated the bands from 187 k-points that symmetry leaves distinct, and misses further points near the edges by about 1 meV.", "Each mass is that of one parabolic band with as many electrons and the same conductivity or Seebeck coefficient.", "The values without an axis are for grains of all orientations side by side. In so low a symmetry the axes are the conductivity's principal ones, which are found anew at each doping and temperature.", "While one sign of carrier conducts, the coefficient depends on how the relaxation time changes with energy, and not on its length. The second set of values has scattering in proportion to the density of states, which in doped crystals missed measurements by more, nearly always falling short, and sometimes had the wrong sign.", "The highest power factor is sought among the dopings of 10¹⁷ to 10²¹ per cm³ that give the coefficient the carriers' own sign, and leave the Fermi level within 0.5 eV of the gap.", "Doping only moves the Fermi level in the static crystal's bands, which is crude at 10²¹ per cm³. Phonon drag and polarons are left out, and whether the crystal can be so doped or so heated isn't calculated.", "The remaining notes are on the crystal's structure and ground state.", "The gap in r²SCAN is typically 20 to 30% too narrow, by our tests."], "caution": "Some of these results are doubtful; see the notes after them.", "values": {"net_doping_per_cm3": [1e+18, 1e+19, 1e+20, 1e+21], "seebeck_coefficient_microvolt_per_K": {"300 K": [-511, -315, -137, -33], "600 K": [-602, -404, -213, -60], "900 K": [-651, -454, -259, -84]}, "seebeck_coefficient_with_scattering_by_density_of_states_microvolt_per_K": {"300 K": [-458, -264, -93, 2], "600 K": [-544, -346, -157, -11], "900 K": [-593, -395, -201, -30]}, "seebeck_coefficient_by_axis_microvolt_per_K": {"best conducting": {"300 K": [-508, -311, -133, -22], "600 K": [-592, -395, -203, -46], "900 K": [-638, -440, -245, -72]}, "second": {"300 K": [-516, -320, -142, -44], "600 K": [-612, -415, -225, -73], "900 K": [-665, -468, -273, -94]}, "third": {"300 K": [-515, -319, -140, -38], "600 K": [-609, -411, -220, -66], "900 K": [-659, -462, -268, -90]}}, "conductivity_over_relaxation_time_1e18_per_ohm_m_s": {"300 K": [0.025, 0.25, 2.4, 16], "600 K": [0.022, 0.22, 2.1, 14], "900 K": [0.018, 0.18, 1.7, 12]}, "conductivity_over_relaxation_time_by_axis_1e18_per_ohm_m_s": {"best conducting": {"300 K": [0.039, 0.39, 3.6, 20], "600 K": [0.032, 0.32, 3.0, 18], "900 K": [0.025, 0.25, 2.4, 15]}, "second": {"300 K": [0.023, 0.23, 2.2, 18], "600 K": [0.021, 0.21, 2.1, 16], "900 K": [0.019, 0.18, 1.8, 14]}, "third": {"300 K": [0.014, 0.14, 1.3, 9.5], "600 K": [0.012, 0.12, 1.2, 8.7], "900 K": [0.011, 0.1, 1.0, 7.4]}}, "undoped_seebeck_coefficient_microvolt_per_K": {"900 K": -692}, "undoped_seebeck_coefficient_with_scattering_by_density_of_states_microvolt_per_K": {"900 K": -818}, "undoped_seebeck_coefficient_by_axis_microvolt_per_K": {"best conducting": {"900 K": -721}, "second": {"900 K": -689}, "third": {"900 K": -632}}, "undoped_conductivity_over_relaxation_time_1e18_per_ohm_m_s": {"900 K": 0.001}, "undoped_conductivity_over_relaxation_time_by_axis_1e18_per_ohm_m_s": {"best conducting": {"900 K": 0.0014}, "second": {"900 K": 0.0011}, "third": {"900 K": 0.00063}}, "undoped_carriers_of_each_sign_per_cm3": {"900 K": 5.1e+16}, "fermi_level_above_the_conduction_band_bottom_eV": {"300 K": [-0.09, -0.03, 0.05, 0.25], "600 K": [-0.24, -0.12, 0.02, 0.23], "900 K": [-0.41, -0.23, -0.05, 0.21]}, "conductivity_mass_in_electron_masses": {"300 K": [1.1, 1.1, 1.2, 1.8], "600 K": [1.3, 1.3, 1.3, 2.0], "900 K": [1.6, 1.6, 1.6, 2.3]}, "seebeck_mass_in_electron_masses": {"300 K": [1.1, 1.2, 1.2, 1.1], "600 K": [1.2, 1.2, 1.2, 1.0], "900 K": [1.1, 1.1, 1.1, 0.98]}, "highest_power_factor_over_relaxation_time_1e10_W_per_m_K2_s": {"300 K": 4.5, "600 K": 10, "900 K": 14}, "doping_at_that_power_factor_per_cm3": {"300 K": 1e+20, "600 K": 2e+20, "900 K": 3e+20}, "seebeck_coefficient_at_that_power_factor_microvolt_per_K": {"300 K": -140, "600 K": -159, "900 K": -173}, "gap_of_these_bands_eV": 1.47}, "structure": {"cell": {"a": 5.372, "b": 7.734, "c": 7.728, "alpha": 95.27, "beta": 88.66, "gamma": 94.99}, "sites": [["Bi", "2i", 0.2242, 0.3334, 0.1807], ["Bi", "2i", 0.2492, 0.8669, 0.1423], ["Zr", "2i", 0.2647, 0.3551, 0.6748], ["Zr", "2i", 0.3023, 0.8412, 0.6083], ["O", "2i", -0.0032, 0.0981, 0.2158], ["O", "2i", 0.0595, 0.7931, 0.4032], ["O", "2i", 0.1145, 0.3084, 0.9236], ["O", "2i", 0.1038, 0.5868, 0.6895], ["O", "2i", 0.4447, 0.1005, 0.6409], ["O", "2i", 0.4191, 0.3391, 0.426], ["O", "2i", 0.4048, 0.5802, 0.1799], ["O", "2i", 0.4972, 0.8377, 0.8648]], "relaxed_in": "r²SCAN", "starting_structure": "a calculated one from the Materials Project"}, "ground_state": {"method": "r²SCAN", "program": "dft", "energy_above_hull_meV_per_atom": 44, "magnetic_order": "none"}, "notes_on_the_results": {"notes": ["The bands have a gap of 1.47 eV, against a gap of 1.47 eV without spin–orbit coupling.", "Within 0.3 eV of their bottom, the conduction bands have minima at the zone-boundary point k = (0, 0.5, 0) (one valley). Here k is in the reciprocal axes of the conventional cell. Valleys with a barrier of under 15 meV between them count as one.", "The undoped values hang on the gap, and the coefficient above all on the assumption that electrons and holes have the same relaxation time. At 900 K they hold only for a perfect crystal, since a real one's defects can outnumber so few carriers. At 900 K the coefficient can be tens of μV/K off, since the sums count no state over 18 kT from the Fermi level. At 300 and 600 K the gap is too wide for the sums to give them.", "The remaining notes are on the crystal's structure and ground state.", "The crystal's relaxation moved far from the starting structure.", "Learned potentials relaxed some other structures of this formula and put them higher, and DFT didn't calculate them, so one may still be lower."]}, "run_times": {"this_property": ["r²SCAN+SOC single point with band energies, 3 runs (24 atoms, 36 k-points): from 23 s (bands at 7 k-points) to 92 s (bands at 144 k-points) on 16 vCPUs (AMD EPYC), summing to 2.5 min.", "BoltzTraP2, band interpolation and Boltzmann transport (24 atoms, 10 bands, 187 irreducible k-points): 5 s on 4 vCPUs (AMD EPYC).", "BoltzTraP2, band interpolation and search for valleys (24 atoms, 10 bands, 187 irreducible k-points): 3 s on 4 vCPUs (AMD EPYC).", "Together these used 41 vCPU-minutes."]}}